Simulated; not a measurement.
{"formula": "BaZnTiF7", "space_group": "P2_1/c", "property": "effective masses", "method": {"name": "r²SCAN+U without spin–orbit coupling or phonons, as the bare bands' conductivity masses, averaged over each edge's carriers at 300 K", "program": "The DFT code and BoltzTraP2 26.3.1"}, "notes": ["A carrier's mass is the harmonic mean over directions.", "The distance to the next band is the least at one k-point, among the states within 0.1 eV of the edge.", "A density-of-states mass is that of one band with both spins which would hold as many carriers.", "The moments are held in their order, which a real crystal may have lost at 300 K. Another order, even of nearly the same energy, can halve or double a heavy mass.", "Values are capped at 50 mₑ. A heavier mass is only rough, and the interpolation's noise can make it far too light.", "These masses can depend strongly on the U, and with the same U two codes differed by a quarter in one of our tests. Real carriers in such a crystal may hop as small polarons, which are left out.", "Coordinates of k are in the reciprocal axes of the conventional cell.", "The remaining notes are on the crystal's structure and ground state.", "In our tests on five chlorides and bromides, the gap in r²SCAN with a U was up to 1.5 eV too narrow. We have tested no fluoride, whose gap may be several eV too narrow.", "r²SCAN+U can choose the wrong magnetic order, or give one to a crystal that really has none.", "A U can give moments to a compound with one d electron that really has none, as it does the metal SrVO₃, and VO₂, whose ions really pair."], "caution": "Some of these results are doubtful; see the notes after them.", "values": {"electron_mass_mₑ": "over 50", "electron_masses_by_direction_mₑ": {"at 16° from c": 46, "at 16° from the normal to the bc plane": "over 50", "along b": "over 50"}, "electron_density_of_states_mass_mₑ": 17, "effective_density_of_conduction_states_at_300_K_per_cm3": 1.8e+21, "conduction_bottom_at": "Γ", "distance_to_the_next_conduction_band_of_its_spin_eV": 0.0, "distance_to_the_conduction_bottom_of_the_other_spin_eV": 0.65, "hole_mass_mₑ": "over 50", "hole_masses_by_direction_mₑ": {"along b": "over 50", "at 8° from [10−1]": "over 50", "at 20° from [101]": "over 50"}, "hole_density_of_states_mass_mₑ": 21, "effective_density_of_valence_states_at_300_K_per_cm3": 2.4e+21, "valence_top_at": "zone-boundary point k = (0.5, 0, 0)", "distance_to_the_next_valence_band_of_its_spin_eV": 0.0, "distance_to_the_valence_top_of_the_other_spin_eV": "over 3"}, "structure": {"cell": {"a": 5.665, "b": 9.923, "c": 9.56, "beta": 92.84}, "sites": [["Ba", "4e", 0.2344, 0.1844, 0.0014], ["Zn", "4e", 0.1936, 0.6016, 0.8101], ["Ti", "4e", 0.3045, 0.6102, 0.1893], ["F", "4e", 0.0167, 0.7113, 0.2481], ["F", "4e", 0.1067, 0.5399, 0.6242], ["F", "4e", 0.131, 0.0559, 0.6254], ["F", "4e", 0.2434, 0.6932, 0.0039], ["F", "4e", 0.3805, 0.0546, 0.3786], ["F", "4e", 0.3939, 0.5416, 0.3679], ["F", "4e", 0.4746, 0.7175, 0.7502]], "relaxed_in": "r²SCAN+U (U = 1.4 eV on Ti)", "starting_structure": "a calculated one from the Materials Project"}, "ground_state": {"method": "r²SCAN+U", "program": "dft", "energy_above_hull_meV_per_atom": 3, "magnetic_order": "ferromagnetic", "kind_of_order_is_decided_in_this_method": false}, "notes_on_the_results": {"notes": ["Electrons, whose edge lies at Γ: 45.8 mₑ at 16° from c, 150 at 16° from the normal to the bc plane and 210 along b, with a harmonic mean of 90. Their density-of-states mass, that of one band with both spins which would hold as many carriers as all their valleys do, is 17.4 mₑ. At the edge's own wavevector, the next band of its spin lies 0.04 eV higher. Among the states within 0.1 eV of the edge, that vertical distance falls to zero. The other spin's edge lies about 0.65 eV higher.", "Holes, whose edge lies at the zone-boundary point k = (0.5, 0, 0): 120 mₑ along b, 130 at 8° from [10−1] and 460 at 20° from [101], with a harmonic mean of 160. Their density-of-states mass, that of one band with both spins which would hold as many carriers as all their valleys do, is 21.0 mₑ. At the edge's own wavevector, the next band of its spin lies 0.04 eV lower. Among the states within 0.1 eV of the edge, that vertical distance falls to zero. The other spin's edge lies about 3.16 eV lower.", "A check of the slopes at some points suggests that the interpolation makes the electrons about 8% too heavy.", "The remaining notes are on the crystal's structure and ground state.", "The magnetic order is undecided, since the lowest states are too close to rank with confidence.", "The gap depends on the order: in r²SCAN+U and on the same k-points, another state, with opposed spins and no net moment, has a gap that is 0.06 eV wider."], "on_the_method": {"known_error": "We have no test on magnets or on bands as narrow as its electrons' and holes', whose masses depend strongly on the functional and the U, and whose real carriers often hop as small polarons."}}, "run_times": {"this_property": ["r²SCAN+U single point with band energies, 5 runs (40 atoms, 84 k-points, spin-polarised): from 34 s (bands at 1 k-point) to 8.7 min (bands at 320 k-points) on 16 vCPUs, summing to 16 min.", "BoltzTraP2, band interpolation and Boltzmann transport (40 atoms, 12 bands, 57 irreducible k-points): 4 s on 4 vCPUs (AMD EPYC).", "Together these used 4.3 vCPU-hours."]}}